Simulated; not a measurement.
{"formula": "HfCo2Ga3", "space_group": "P6/mmm", "property": "orbital make-up of the electronic states", "method": {"name": "r²SCAN, with Löwdin's projections of the states", "program": "our DFT code", "known_error": "In our tests on 61 crystals, our DFT code and VASP agreed within 0.05 eV on a centre and 1 point on a share nine times in ten, but another choice of orbitals often changes a share by 10 to 60% of itself, and typically moves a centre by 0.1 eV, or by 0.3 for an early metal's d and 0.7 for a metal's p."}, "notes": ["Our DFT code projects the states on free atoms' orbitals, made orthogonal by Löwdin's method, and our own script averages over energy, so counts and shares are approximate.", "A shell's centre is the mean energy of the middle 80% of its filled states, over all its element's atoms, and its marks are the means around their 10% and 90% points. Its count includes its share of the bonds, so a formally empty shell has one too.", "Energies are from the Fermi level, and states are counted down to −12 eV, or −17 for Hf 5d, Ga 4s and Ga 4p. A shell may have gaps between its marks, so its centre is a mean and needn't be a level. Weight in a distant band can pull a mark far out, and the centre too.", "Densities of states are of both spins, and are converged to about 5%, except beside narrow peaks and in dips. Those at the Fermi level are averaged over about 0.1 eV, so beside a steep edge they take in its tail.", "The rest of the states lies in shells that aren't named, such as most elements' outer s, or in no orbital, as between the atoms. Most metals' empty p shells aren't projected on, so their neighbours' counts and shares take in part of that weight.", "These states are calculated without spin–orbit coupling, which would split Hf 5d.", "The remaining notes are on the crystal's structure and ground state.", "r²SCAN puts the magnetic metals Cr, Fe and Co too low in energy beside many of their compounds, so one that has been made can seem unstable, most of all where that element is among its competing phases."], "caution": "The crystal's structure or ground state is in some doubt; see the notes after the results.", "values": {"filled_shells": {"Hf 5d": {"electrons_per_atom": 2.9, "centre_eV": -2.33, "lower_mark_eV": -6.3, "upper_mark_eV": -0.6}, "Co 3d": {"electrons_per_atom": 8.0, "centre_eV": -1.72, "lower_mark_eV": -3.3, "upper_mark_eV": -0.5}, "Ga 4s": {"electrons_per_atom": 1.0, "centre_eV": -7.73, "lower_mark_eV": -11.2, "upper_mark_eV": -3.3}, "Ga 4p": {"electrons_per_atom": 2.4, "centre_eV": -4.37, "lower_mark_eV": -9.2, "upper_mark_eV": -1.3}}, "states_at_the_fermi_level_per_eV_per_atom": 0.33, "mean_states_per_eV_per_atom_in_ranges_from_the_fermi_level": {"−1.5 to 0 eV": 1.07, "−0.3 to 0 eV": 0.37, "0 to 0.3 eV": 0.46, "0 to 1.5 eV": 0.39}, "shares_at_the_fermi_level_percent": {"Co 3d": 64, "Ga 4p": 18, "Hf 5d": 15, "the rest": 3}, "states_at_the_fermi_level_per_eV_per_atom_of_its_element": {"Hf 5d": 0.3, "Co 3d": 0.65, "Ga 4s": 0.002, "Ga 4p": 0.12}}, "structure": {"cell": {"a": 4.992, "c": 3.915}, "sites": [["Hf", "1a", 0, 0, 0], ["Co", "2c", "1/3", "2/3", 0], ["Ga", "3g", 0.5, 0, 0.5]], "relaxed_in": "r²SCAN", "starting_structure": "a calculated one from the Alexandria database"}, "ground_state": {"method": "r²SCAN", "program": "our DFT code", "energy_above_hull_meV_per_atom": 99, "magnetic_order": "antiferromagnetic", "kind_of_order_is_decided_in_this_method": false}, "notes_on_the_results": {"notes": ["Within 1.5 eV of the Fermi level the density of states, per eV and atom and averaged over about 0.1 eV, is highest (1.65) at −1.15 eV. It stays above half of that from −2.08 to −0.28 eV, which reaches beyond those 1.5 eV. Within 1.5 eV of the Fermi level it is lowest (0.28) at +1.15 eV.", "The remaining notes are on the crystal's structure and ground state.", "The magnetic order is undecided, since the lowest states are too close to rank with confidence. DFT often gives a metal weak moments that the real one lacks, so this one's may not be real."]}, "run_times": {"this_property": ["Our DFT code, r²SCAN single point with density of states (12 atoms, 9×9×9 k-mesh, 16×16×16 k-mesh for the density of states, spin-polarised): 66 s on 16 vCPUs (AMD EPYC)."]}}